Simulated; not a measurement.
{"formula": "Mg2HfZrN4", "space_group": "P2/m", "property": "phonon spectrum", "method": {"name": "harmonic phonons by finite displacements in r²SCAN", "program": "The DFT code for the forces and phonopy 4.13 for the interpolation, with our own scripts for the force constants and sums", "known_error": "In our tests of r²SCAN on insulators without moments, the highest optical frequency at Γ, without any longitudinal shift, was typically 1.3% from the measured one (91 crystals) and the entropy at 298 K 1.2% (62), with nine in ten within about 6 and 4%, but one soft polar mode was 30% too low."}, "notes": ["The force constants are from frozen waves at 12 distinct wavevectors, on a superlattice that is at least 10 Å across.", "The LO–TO splitting is from Born charges and ε∞ found by perturbation theory with r²SCAN.", "The optical frequencies at Γ are without the shift of the longitudinal modes.", "The sums over the modes are given whether or not the crystal survives to each temperature, and leave out anharmonicity and thermal expansion.", "An instability between the calculated wavevectors could be missed, as could a weak one to a uniform strain.", "The Debye temperature is that of a Debye spectrum with the same mean frequency, and can lie far from the usual one, which rests on the sound waves.", "The dispersion's lines are in the reciprocal axes of the conventional cell, and run from Γ up to the wave that doubles the primitive cell. A point with * is interpolated, which is least sure for the lowest branches, and can make a real mode imaginary. At ζ = 0 the longitudinal modes have their shift for that direction.", "Wavevectors q are in the reciprocal axes of the conventional cell.", "The values leave out spin–orbit coupling.", "The remaining notes are on the crystal's structure and ground state.", "The gap in r²SCAN is typically 20 to 30% too narrow, by our tests."], "values": {"has_imaginary_modes": false, "highest_frequency_cm-1": 682, "optical_frequencies_at_gamma_cm-1": [106, 130, 157, 164, 239, 244, 295, 296, 315, 335, 371, 412, 434, 446, 455, 461, 478, 478, 578, 651, 664], "highest_longitudinal_frequency_at_gamma_cm-1": 676, "frequencies_at_zone_boundary_cm-1": {"q = (1/2, 0, 0)": [69, 70, 124, 144, 186, 191, 192, 235, 283, 287, 304, 305, 328, 383, 391, 462, 475, 475, 480, 539, 545, 647, 652, 676], "q = (0, 0, 1/2)": [92, 94, 122, 124, 178, 213, 214, 228, 269, 280, 346, 351, 351, 359, 377, 391, 473, 474, 506, 507, 606, 611, 665, 682], "q = (1/2, 1/2, 1/2)": [93, 118, 122, 134, 229, 233, 247, 258, 311, 320, 366, 378, 404, 419, 445, 447, 451, 457, 460, 462, 577, 578, 663, 664], "q = (1/2, 0, 1/2)": [99, 121, 136, 158, 172, 209, 213, 232, 257, 272, 334, 348, 355, 362, 394, 410, 472, 473, 473, 478, 625, 628, 646, 658], "q = (0, 1/2, 0)": [101, 136, 166, 212, 224, 254, 273, 273, 303, 311, 320, 339, 446, 447, 464, 469, 509, 514, 515, 517, 535, 536, 646, 651], "q = (1/2, 1/2, 0)": [103, 134, 160, 198, 212, 235, 274, 282, 311, 324, 327, 358, 420, 422, 447, 450, 481, 486, 489, 496, 582, 583, 641, 643], "q = (0, 1/2, 1/2)": [115, 127, 140, 158, 231, 239, 281, 303, 305, 326, 329, 329, 383, 399, 458, 465, 480, 481, 539, 540, 545, 546, 652, 652]}, "dispersion_cm-1": {"(ζ, 0, 0)": {"ζ = 0": [0, 0, 0, 106, 130, 157, 164, 239, 244, 295, 296, 315, 371, 412, 427, 446, 454, 461, 478, 478, 578, 651, 664, 666], "ζ = 1/8*": [30, 32, 60, 113, 132, 161, 167, 238, 249, 294, 295, 314, 370, 408, 421, 441, 465, 470, 478, 478, 575, 651, 663, 668], "ζ = 1/4*": [53, 55, 103, 137, 137, 172, 176, 237, 263, 292, 292, 310, 361, 400, 407, 445, 472, 476, 477, 495, 567, 650, 660, 672], "ζ = 3/8*": [66, 67, 119, 142, 172, 185, 187, 236, 279, 289, 293, 306, 343, 390, 394, 456, 475, 475, 478, 521, 557, 648, 655, 675], "ζ = 1/2": [69, 70, 124, 144, 186, 191, 192, 235, 283, 287, 304, 305, 328, 383, 391, 462, 475, 475, 480, 539, 545, 647, 652, 676]}, "(0, ζ, 0)": {"ζ = 0": [0, 0, 0, 106, 132, 157, 189, 239, 244, 295, 315, 335, 371, 412, 434, 446, 455, 461, 478, 478, 578, 651, 664, 676], "ζ = 1/8*": [48, 63, 102, 110, 164, 174, 205, 243, 254, 307, 315, 341, 365, 413, 438, 447, 455, 477, 480, 494, 570, 642, 656, 676], "ζ = 1/4": [83, 106, 124, 167, 205, 230, 237, 238, 289, 307, 339, 346, 361, 389, 439, 464, 477, 497, 511, 518, 548, 617, 640, 673], "ζ = 3/8*": [98, 127, 153, 201, 228, 235, 263, 284, 296, 312, 325, 336, 406, 418, 453, 489, 493, 507, 513, 520, 535, 580, 639, 662], "ζ = 1/2": [101, 136, 166, 212, 224, 254, 273, 273, 303, 311, 320, 339, 446, 447, 464, 469, 509, 514, 515, 517, 535, 536, 646, 651]}, "(0, 0, ζ)": {"ζ = 0": [0, 0, 0, 106, 130, 164, 182, 239, 244, 296, 313, 333, 371, 412, 433, 446, 454, 461, 478, 478, 578, 651, 664, 676], "ζ = 1/8*": [32, 36, 62, 110, 130, 169, 187, 237, 243, 299, 314, 336, 369, 406, 426, 433, 463, 463, 478, 482, 579, 649, 664, 678], "ζ = 1/4*": [61, 65, 118, 120, 129, 182, 202, 233, 240, 309, 317, 346, 358, 392, 408, 414, 467, 477, 481, 489, 584, 642, 665, 681], "ζ = 3/8*": [84, 84, 122, 126, 163, 198, 225, 229, 236, 310, 327, 346, 356, 372, 388, 397, 470, 476, 499, 501, 593, 627, 665, 683], "ζ = 1/2": [92, 94, 122, 124, 178, 213, 214, 228, 269, 280, 346, 351, 351, 359, 377, 391, 473, 474, 506, 507, 606, 611, 665, 682]}}, "density_of_states": {"bin_width_cm-1": 40, "percent_of_modes": [0, 1, 6, 8, 4, 8, 7, 8, 8, 4, 7, 13, 7, 3, 3, 3, 9, 0]}, "mean_frequency_cm-1": 366, "mean_frequency_by_element_cm-1": {"Mg": 284, "Hf": 152, "Zr": 220, "N": 496}, "debye_temperature_of_the_mean_frequency_K": 702, "widest_gap_cm-1": 0, "zero_point_energy_meV_per_atom": 68.0, "vibrational_free_energy_meV_per_atom": {"50 K": 68, "100 K": 67, "200 K": 60, "298 K": 45, "600 K": -35, "1000 K": -197}, "vibrational_entropy_J_per_K_mol_atoms": {"50 K": 0.7, "100 K": 3.5, "200 K": 10.7, "298 K": 17.5, "600 K": 32.4, "1000 K": 44.6}, "isochoric_heat_capacity_J_per_K_mol_atoms": {"50 K": 2.0, "100 K": 6.6, "200 K": 14.6, "298 K": 19.0, "600 K": 23.1, "1000 K": 24.3}, "isochoric_specific_heat_at_298_K_J_per_g_K": 0.405, "mean_on_site_force_constant_N_per_m": {"Mg": 125, "Hf": 316, "Zr": 317, "N": 213}, "rms_displacement_along_one_axis_at_298_K_Å": {"Mg": 0.074, "Hf": 0.055, "Zr": 0.056, "N": 0.061}, "rms_displacement_along_one_axis_at_0_K_Å": {"Mg": 0.052, "Hf": 0.027, "Zr": 0.032, "N": 0.051}, "rms_displacement_by_axis_at_298_K_Å": {"Mg": {"a": 0.068, "b": 0.077, "c": 0.077}, "Hf": {"a": 0.06, "b": 0.051, "c": 0.051}, "Zr": {"a": 0.062, "b": 0.052, "c": 0.052}, "N": {"a": 0.062, "b": 0.061, "c": 0.061}}}, "structure": {"cell": {"a": 5.445, "b": 3.197, "c": 5.538, "beta": 109.82}, "sites": [["Mg", "1a", 0, 0, 0], ["Mg", "1f", 0, 0.5, 0.5], ["Hf", "1e", 0.5, 0.5, 0], ["Zr", "1g", 0.5, 0, 0.5], ["N", "2m", 0.2625, 0, 0.7561], ["N", "2n", 0.2623, 0.5, 0.2521]], "relaxed_in": "r²SCAN", "starting_structure": "a calculated one from the Alexandria database"}, "ground_state": {"method": "r²SCAN", "program": "dft", "energy_above_hull_meV_per_atom": 13, "magnetic_order": "none"}, "notes_on_the_results": {"notes": ["The zone's boundary is listed only where a wave doubles the cell. The softest mode there has 72% of its kinetic energy on Hf and 24% on Zr, and moves the atoms mostly along b. Hf moves furthest.", "The spectrum has no gap wider than 6 cm⁻¹."]}, "run_times": {"this_property": ["r²SCAN single point, 25 runs (8 atoms, 256 k-points): 11 to 22 s each on 4 vCPUs (AMD EPYC), summing to 8.1 min.", "r²SCAN single point, 78 runs: from 9 s (16 atoms, 128 k-points) to 30 s (32 atoms, 64 k-points) on 16 vCPUs, summing to 20 min.", "r²SCAN DFPT permittivity and Born charges with their ground state (8 atoms, 250 k-points, further k-points of its own for the field's response): 22 s on 16 vCPUs (AMD EPYC).", "phonopy, phonon spectrum and thermal properties from given force constants (8 atoms): 2 s on 4 vCPUs (AMD EPYC).", "phonopy, phonon density of states from given force constants (8 atoms): 2 s on 4 vCPUs (AMD EPYC).", "phonopy, phonon dispersion from given force constants (8 atoms): 2 s on 4 vCPUs (AMD EPYC).", "Together these used 5.9 vCPU-hours."]}}